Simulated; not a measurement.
{"formula": "Sr5Pb3F", "space_group": "I4/mcm", "property": "electric field gradients and quadrupole couplings", "method": {"name": "r²SCAN", "program": "dft", "known_error": "In our tests on 74 crystals, none a known magnet or with a U, 83 quadrupole couplings lay typically 10% from the measured ones, but small ones can be far off, and in four salts with nearly degenerate d orbitals Fe's Mössbauer splittings were mostly 1.6 to 3 times too large."}, "notes": ["The gradients are for atoms at rest. Vzz is the tensor's principal value of largest size. A coupling is the size of eQVzz/h, for the isotope's tabulated quadrupole moment Q (Stone, IAEA, INDC(NDS)-0833, 2021). A site's number counts its element's sites in the structure's order.", "Spin–orbit coupling is left out, which can move the gradients at and beside Pb. In our tests it moved some heavy elements' by next to nothing, and Bi's in Bi₂Se₃ by over half.", "We haven't compared a gradient at Pb1 and Pb2 with measurement, so the known error doesn't cover it.", "The gradients are those of the magnetic state, whose order, uneven filling of the orbitals or slight distortion can give a site a gradient or an asymmetry that the structure's symmetry forbids. Where it makes a site's atoms differ, the largest is given. An NQR line leaves out the hyperfine field of that order, which would split it."], "caution": "The crystal's structure or ground state is in some doubt; see the notes after the results.", "values": {"sites": {"Sr1": {"Vzz_1e21_V_per_m2": 4.41, "asymmetry": 0.0, "Vzz_axis": "along c", "isotope": "87Sr", "quadrupole_coupling_size_MHz": 32.5, "highest_NQR_line_MHz": 5.42}, "Sr2": {"Vzz_1e21_V_per_m2": 1.44, "asymmetry": 0.09, "Vzz_axis": "at 79° to its shortest bond (to F)", "isotope": "87Sr", "quadrupole_coupling_size_MHz": 10.6, "highest_NQR_line_MHz": 1.76}, "Pb1": {"Vzz_1e21_V_per_m2": 22.3, "asymmetry": 0.0}, "Pb2": {"Vzz_1e21_V_per_m2": 39.7, "asymmetry": 0.54}, "F": {"Vzz_1e21_V_per_m2": 0.53, "asymmetry": 0.0}}}, "structure": {"cell": {"a": 8.686, "c": 16.122}, "sites": [["Sr", "4c", 0, 0, 0], ["Sr", "16l", 0.1594, 0.6594, 0.1524], ["Pb", "4a", 0, 0, 0.25], ["Pb", "8h", 0.374, 0.874, 0], ["F", "4b", 0, 0.5, 0.25]], "relaxed_in": "r²SCAN", "starting_structure": "a calculated one from the Materials Project"}, "ground_state": {"method": "r²SCAN", "program": "dft", "energy_above_hull_meV_per_atom": 0, "magnetic_order": "ferromagnetic", "kind_of_order_is_decided_in_this_method": false}, "notes_on_the_results": {"notes": ["At Pb1, Pb2 and F, a coarser mesh of k-points may change the gradient by up to a quarter, or by 0.04 × 10²¹ V/m² where it is small.", "The remaining notes are on the crystal's structure and ground state.", "The magnetic order is undecided, since a rougher run with opposed spins, which are slight within the atomic spheres, ended near or below parallel spins and wasn't followed up. DFT often gives a metal weak moments that the real one lacks, so this one's may not be real.", "The moments vanish in a run with spin–orbit coupling, so the magnetic order that is given may exist only without it."]}, "run_times": {"this_property": ["r²SCAN single point with electric field gradients, 2 runs (18 atoms, spin-polarised): 39 s (147 k-points) and 78 s (392 k-points) on 16 vCPUs (AMD EPYC)."]}}